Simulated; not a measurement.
{"formula": "SrMnP2O7", "space_group": "P2_1/c", "property": "orbital make-up of the electronic states", "method": {"name": "r²SCAN+U (U = 1.7 eV on Mn), with Löwdin's projections of the states", "program": "our DFT code", "known_error": "In our tests on eleven compounds of Cr to Ni, VASP's U, which acts on other orbitals than our DFT code's, gave the d states 1 to 9 points more of the valence edge, in one made the lowest empty state another band's, and moved the d states' centre up by up to 0.4 eV and the anion's p down by up to 0.6 in the five where those were compared, while another choice of orbitals often changes a share by 10 to 60% of itself."}, "notes": ["Our DFT code projects the states on free atoms' orbitals, made orthogonal by Löwdin's method, and our own script averages over energy, so counts and shares are approximate.", "A shell's centre is the mean energy of the middle 80% of its filled states, over all its element's atoms, and its marks are the means around their 10% and 90% points. Its count includes its share of the bonds, so a formally empty shell has one too.", "What a shell has below the lowest energy that is counted, as in the 2s bands of N, O and F, is left out, so its count can be short.", "Energies are from the valence-band top, and states are counted down to −12 eV. A shell may have gaps between its marks, so its centre is a mean and needn't be a level. Weight in a distant band can pull a mark far out, and the centre too.", "The U lowers the filled states of the shell that it acts on and raises the empty ones, so these figures depend on its size.", "The shares of the highest filled and the lowest empty state are means over any states that are degenerate with them. Those within 0.3 eV can differ, since a flatter band nearby can outweigh that state.", "The empty d shell of Sr is projected on for the shares, and not for the counts.", "The d shell of Sr is wide enough to take in part of the neighbours' states, so its weight in the filled states can be too high.", "The remaining notes are on the crystal's structure and ground state.", "In our tests on oxides of divalent Mn or Ni, the gap in r²SCAN with a U was mostly too narrow, by up to 1.8 eV.", "r²SCAN+U can choose the wrong magnetic order, or give one to a crystal that really has none."], "caution": "Some of these results are doubtful; see the notes after them.", "values": {"filled_shells": {"Mn 3d": {"electrons_per_atom": 5.2, "centre_eV": -2.17, "lower_mark_eV": -4.8, "upper_mark_eV": -0.3}, "P 3p": {"electrons_per_atom": 1.1, "centre_eV": -6.28, "lower_mark_eV": -9.6, "upper_mark_eV": -3.6}, "O 2p": {"electrons_per_atom": 5.1, "centre_eV": -3.92, "lower_mark_eV": -7.3, "upper_mark_eV": -1.7}}, "shares_within_0.3_eV_of_the_valence_band_top_percent": {"Mn 3d": 55, "O 2p": 39, "P 3p": 1, "the rest": 5}, "shares_within_0.3_eV_of_the_conduction_band_bottom_percent": {"Mn 3d": 19, "O 2p": 3, "Sr 4d": 2, "P 3p": 1, "the rest": 75}, "shares_of_the_highest_filled_state_percent": {"Mn 3d": 55, "O 2p": 39, "P 3p": 1, "the rest": 4}, "shares_of_the_lowest_empty_state_percent": {"Mn 3d": 11, "Sr 4d": 2, "O 2p": 2, "the rest": 85}}, "structure": {"cell": {"a": 5.389, "b": 8.413, "c": 13.901, "beta": 113.06}, "sites": [["Sr", "4e", 0.0607, 0.1666, 0.2747], ["Mn", "4e", 0.4252, 0.1474, 0.6019], ["P", "4e", 0.212, 0.7065, 0.022], ["P", "4e", 0.4127, 0.5336, 0.6686], ["O", "4e", 0.0527, 0.1701, 0.4672], ["O", "4e", 0.201, 0.6963, 0.9111], ["O", "4e", 0.2881, 0.6108, 0.5537], ["O", "4e", 0.2851, 0.0592, 0.7868], ["O", "4e", 0.2792, 0.6147, 0.7346], ["O", "4e", 0.3295, 0.1395, 0.1539], ["O", "4e", 0.4442, 0.6059, 0.097]], "relaxed_in": "r²SCAN+U (U = 1.7 eV on Mn)", "starting_structure": "a calculated one from the Materials Project"}, "ground_state": {"method": "r²SCAN+U", "program": "our DFT code", "energy_above_hull_meV_per_atom": 0, "magnetic_order": "antiferromagnetic"}, "notes_on_the_results": {"notes": ["The rest of the states lies in shells that aren't named, such as most elements' outer s, or in no orbital, as between the atoms. At the conduction-band bottom it is so large that the named shells are a poor description. Most metals' empty p shells aren't projected on, so their neighbours' counts and shares take in part of that weight."]}, "run_times": {"this_property": ["Our DFT code, r²SCAN+U single point with density of states, 2 runs (88 atoms, 3×3×3 k-mesh, 210-point k-mesh for the density of states, spin-polarised): 8.0 to 9.4 min each on 16 vCPUs (AMD EPYC).", "Of these, the runs added for the analysis of the shells (methods run: r²SCAN+U) used 2.5 vCPU-hours.", "Of these, the runs added for the analysis of the band edges (methods run: r²SCAN+U) used 2.1 vCPU-hours.", "A calculation may also rest on runs that weren't added for it."]}}